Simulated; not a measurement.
{"formula": "K2SiO3", "space_group": "P2_1/c", "property": "relaxed structure and ground state", "method": {"name": "revPBE+D3", "program": "dft", "in_general": "The crystal is relaxed with density functional theory in a plane-wave PAW code, using revPBE+D3, with spin. That is revPBE, a GGA functional, with the D3(BJ) correction for dispersion forces. DFT starts from a learned potential's guess (PET-MAD or PET-OMat) where that lies near the starting structure, and from the starting structure too where the guess goes far. A few collinear magnetic orders are tried wherever a moment survives, and the relaxation keeps the starting symmetry unless such an order lowers it. All this is at 0 K, for perfectly ordered crystals, without zero-point energy, spin–orbit coupling or a Hubbard U."}, "structure": {"cell": {"a": 6.301, "b": 12.839, "c": 15.796, "beta": 107.54}, "sites": [["K", "4e", 0.0202, 0.1139, 0.4183], ["K", "4e", 0.1134, 0.1163, 0.8603], ["K", "4e", 0.1149, 0.6954, 0.3005], ["K", "4e", 0.2737, 0.585, 0.5292], ["K", "4e", 0.3445, 0.504, 0.7805], ["K", "4e", 0.4219, 0.6459, 0.9949], ["Si", "4e", 0.1741, 0.1185, 0.6366], ["Si", "4e", 0.2736, 0.1515, 0.1024], ["Si", "4e", 0.4714, 0.246, 0.2875], ["O", "4e", 0.0606, 0.5845, 0.8501], ["O", "4e", 0.1007, 0.0626, 0.114], ["O", "4e", 0.1299, 0.2351, 0.5835], ["O", "4e", 0.2735, 0.732, 0.655], ["O", "4e", 0.2859, 0.04, 0.582], ["O", "4e", 0.3068, 0.1961, 0.3381], ["O", "4e", 0.3558, 0.1416, 0.7384], ["O", "4e", 0.3956, 0.1311, 0.0279], ["O", "4e", 0.4739, 0.1692, 0.2006]], "relaxed_in": "revPBE+D3", "starting_structure": "a measured one from the Crystallography Open Database", "before_relaxation": {"space_group": "P2_1/c", "cell": {"a": 6.27, "b": 12.808, "c": 15.788, "beta": 107.47}, "sites": [["K", "4e", 0.0203, 0.1136, 0.4194], ["K", "4e", 0.1092, 0.1185, 0.8619], ["K", "4e", 0.1189, 0.6938, 0.3005], ["K", "4e", 0.2738, 0.5856, 0.5283], ["K", "4e", 0.3442, 0.5062, 0.7802], ["K", "4e", 0.4253, 0.645, 0.9961], ["Si", "4e", 0.1718, 0.1206, 0.6372], ["Si", "4e", 0.2729, 0.1506, 0.1034], ["Si", "4e", 0.467, 0.245, 0.2875], ["O", "4e", 0.0604, 0.5869, 0.8501], ["O", "4e", 0.1018, 0.0627, 0.1131], ["O", "4e", 0.1327, 0.2363, 0.5846], ["O", "4e", 0.28, 0.7324, 0.655], ["O", "4e", 0.2825, 0.0426, 0.5838], ["O", "4e", 0.3049, 0.1966, 0.3375], ["O", "4e", 0.3492, 0.1441, 0.7373], ["O", "4e", 0.3991, 0.1306, 0.0325], ["O", "4e", 0.4681, 0.1689, 0.2026]]}}, "values": {"volume_Å3_per_atom": 16.92, "density_g_per_cm3": 2.52, "formation_energy_eV_per_atom": -2.359, "band_gap_eV": 4.16, "least_direct_gap_eV": 4.17, "magnetic_order": "none"}, "measured": ["Measured at an unlisted temperature: a = 6.270 Å, b = 12.808 Å, c = 15.788 Å and β = 107.47° (Revue de Chimie Minerale 18, 593, 1981; COD 1530995). The relaxed volume is 0.8% larger. In the measured cell, the relaxed fractional coordinates put every atom within 0.07 Å of its measured place."], "notes_on_the_results": {"notes": ["Relaxed K₂SiO₃: space group P2_1/c, 72 atoms in the primitive cell, 16.92 Å³ per atom, 2.52 g/cm³", "Neighbours: K1 has 6 O at 2.71 to 2.94 Å. K2 has 6 O (5 at 2.72 to 2.81 and 1 at 3.20 Å). K3 has 6 O at 2.62 to 2.98 Å [2 more O at 3.53 to 3.54 Å]. K4 has 5 O at 2.58 to 2.88 Å [1 more O at 3.50 Å]. K5 has 6 O at 2.58 to 2.80 Å [1 more O at 3.49 Å]. K6 has 8 O at 2.75 to 3.60 Å and 2 K at 3.39 and 3.48 Å [1 more O at 4.10 Å]. Si1, Si2 and Si3 have 4 O at 1.61 to 1.70 Å [SiO₄ tetrahedron, angles 103 to 118°]. O1, O5 and O6 have 1 Si at 1.62 Å and 5 K at 2.58 to 3.20 Å. O2 has 1 Si at 1.63 Å and 5 K at 2.73 to 2.77 Å. O3 has 2 Si at 1.69 and 1.70 Å (132° apart) and 5 K (2 at 2.87 to 2.94 and 3 at 3.50 to 3.60 Å). O4 has 1 Si at 1.62 Å and 5 K (4 at 2.72 to 2.92 and 1 at 3.34 Å). O7 and O9 have 2 Si at 1.69 to 1.70 Å (129 to 131° apart) and 2 K at 2.62 to 2.81 Å. O8 has 1 Si at 1.61 Å and 4 K at 2.58 to 3.15 Å. The shortest Si–Si distance is 3.06 Å and K–Si 3.24 Å.", "Formation energy: −2.359 eV per atom, from bcc K (space group Im-3m), Si (space group Fd-3m) and O₂ molecules.", "Magnetism: no moments survive from a start with parallel spins.", "Band gap (revPBE+D3): 4.16 eV, indirect, from the zone-boundary point k = (0, 0.5, 0.5) to Γ. The least direct gap is 4.17 eV, at Γ. Here k is in the reciprocal axes of the conventional cell."]}, "run_times": {"this_calculation": ["The learned potential PET-MAD, first guess at the structure, which DFT may not use (72 atoms): 20 s on 4 vCPUs (AMD EPYC).", "revPBE+D3 single point, 2 runs (72 atoms): 31 s (8 k-points, spin-polarised) and 40 s (45 k-points) on 16 vCPUs (Intel Xeon).", "revPBE+D3 relaxation (72 atoms, 8 k-points, 6 steps): 31 s on 16 vCPUs (AMD EPYC).", "revPBE+D3 single point with band energies, 2 runs (72 atoms, 8 k-points): 58 s (bands at 21 k-points) and 4.6 min (bands at 37 k-points) on 16 vCPUs (Intel Xeon).", "s-dftd3, D3 dispersion energies at several volumes (72 atoms): 3 s on 4 vCPUs (AMD EPYC).", "Together these used 2.0 vCPU-hours."]}}